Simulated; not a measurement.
{"formula": "BaSr2SnO", "space_group": "P4/mmm", "property": "surface energy and work function", "of": {"face": "(0 0 1)", "termination": "half a plane of Sr2O, with BaSn at 2.67 Å beneath it as cut"}, "method": {"name": "r²SCAN+rVV10 on a slab", "program": "dft", "known_error": "In our r²SCAN tests, work functions were 0.2 eV too low on average and up to 0.7 (37 faces of 16 crystals), and five elements' mean surface energies within 21% of measurement; compounds' are untested."}, "notes": ["The surface stress is rough: in our test on one face of a metal, it went from 0.8 to 1.9 N/m with the mesh and the thickness.", "The cut leaves half of one plane on each side, and a face that ends in a whole plane can have very different values.", "The cut breaks 14.8 Sr–Sn (3.72 Å), 3.7 Ba–O (2.66 Å) and 3.7 Sr–O (2.60 Å) bonds per nm², for the two new faces together.", "The slab is bare and stoichiometric. A learned potential (PET-OMat) chose its cut and starting positions, from which r²SCAN+rVV10 relaxed it. A reconstruction may have been missed, and no other thickness was tried.", "The values leave out spin–orbit coupling."], "caution": "Some of these results are doubtful; see the notes after them.", "structure": {"cell": {"a": 5.193, "c": 5.329}, "sites": [["Ba", "1a", 0, 0, 0], ["Sr", "2e", 0, 0.5, 0.5], ["Sn", "1c", 0.5, 0.5, 0], ["O", "1b", 0, 0, 0.5]], "relaxed_in": "r²SCAN+rVV10", "starting_structure": "a calculated one from the Alexandria database", "slab": {"atoms": 30, "thickness_A": 16.0, "surface_cell": {"a": 5.19, "b": 10.39, "gamma": 90.0}}}, "values": {"surface_energy_J_per_m2": 0.87, "work_function_eV": 2.01, "tensile_surface_stress_averaged_over_directions_N_per_m": 0.6, "outer_atoms_move_out_from_slab_middle_A": {"Sr": -0.29, "O": -0.19}}, "ground_state": {"method": "r²SCAN+rVV10", "program": "dft", "energy_above_hull_meV_per_atom": 28, "magnetic_order": "none"}, "notes_on_the_results": {"notes": ["Those differ slightly, which adds to the error of any difference between the runs, and can by itself fail a check.", "Another cut of this face gives 0.83 J/m², as the mean of its two sides.", "The remaining notes are on the crystal's structure and ground state.", "The ground state's bands, in r²SCAN+rVV10, touch or overlap only slightly, and that functional can close a real gap."]}, "run_times": {"this_property": ["The learned potential PET-OMat, first guess at the structure, which DFT may not use (5 atoms): 10 s on 4 vCPUs (AMD EPYC).", "The learned potential PET-OMat, screening and relaxations of candidate slabs, 3 runs (at most 112 atoms): from 25 s (1 face) to 2.8 min (12 faces) on 16 vCPUs (AMD EPYC), summing to 4.2 min.", "r²SCAN+rVV10 relaxation in a fixed cell, 5 runs (cell with vacuum): from 15 s (15 atoms, 49 k-points, 4 steps) to 68 s (30 atoms, 28 k-points, 5 steps) on 16 vCPUs, summing to 3.4 min.", "r²SCAN+rVV10 single point, 5 runs: from 15 s (15 atoms, 121 k-points, cell with vacuum) to 36 s (20 atoms, 88 k-points, cell with vacuum) on 16 vCPUs, summing to 2.0 min.", "r²SCAN+rVV10 single point, 3 runs (5 atoms): from 46 s (1,573 k-points) to 97 s (1,584 k-points) on 4 vCPUs (Intel Xeon), summing to 3.5 min.", "r²SCAN+rVV10 single point, 2 runs (30 atoms, 66 k-points, cell with vacuum): 2.0 min each on 16 vCPUs (AMD EPYC).", "Together these used 3.9 vCPU-hours.", "These runs were for 5 cuts of its faces together."]}}